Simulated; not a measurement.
{"formula": "K2Mg(CO3)2", "space_group": "R-3m", "property": "relaxed structure and ground state", "method": {"name": "LDA", "program": "dft", "in_general": "The crystal is relaxed with density functional theory in a plane-wave PAW code, using LDA, the local density approximation, with spin. DFT starts from a learned potential's guess (PET-MAD or PET-OMat) where that lies near the starting structure, and from the starting structure too where the guess goes far. A few collinear magnetic orders are tried wherever a moment survives, and the relaxation keeps the starting symmetry unless such an order lowers it. All this is at 0 K, for perfectly ordered crystals, without zero-point energy, spin–orbit coupling, a Hubbard U or long-range dispersion forces.", "caveats": ["Its PAW files were made for PBE, and in tests two programs' LDA formation energies typically differed by 0.01 eV per atom, and by 0.02 in oxides."]}, "values": {"volume_Å3_per_atom": 11.24, "density_g_per_cm3": 2.99, "formation_energy_eV_per_atom": -2.203, "band_gap_eV": 4.0, "least_direct_gap_eV": 4.0, "magnetic_order": "none"}, "structure": {"cell": {"a": 5.085, "c": 16.564}, "sites": [["K", "6c", 0, 0, 0.2102], ["Mg", "3a", 0, 0, 0], ["C", "6c", 0, 0, 0.4056], ["O", "18h", 0.1457, 0.8543, 0.5932]], "relaxed_in": "LDA", "starting_structure": "a calculated one from the Materials Project", "before_relaxation": {"space_group": "R-3m", "cell": {"a": 5.16, "c": 17.102}, "sites": [["K", "6c", 0, 0, 0.2105], ["Mg", "3a", 0, 0, 0], ["C", "6c", 0, 0, 0.4041], ["O", "18h", 0.1446, 0.8554, 0.5947]]}}, "notes_on_the_results": {"notes": ["Relaxed K₂Mg(CO₃)₂: space group R-3m, 11 atoms in the primitive cell, 11.24 Å³ per atom, 2.99 g/cm³", "Neighbours: K has 9 O (6 at 2.68 and 3 at 2.80 Å) and 4 C (3 at 3.05 and 1 at 3.24 Å) [3 more O at 3.50 Å]. Mg has 6 O at 2.05 Å [MgO₆ octahedron]. C has 3 O at 1.28 Å and 4 K (3 at 3.05 and 1 at 3.24 Å). O has 1 C at 1.28 Å, 1 Mg at 2.05 Å and 3 K (2 at 2.68 and 1 at 2.80 Å). The shortest K–K distance is 3.27 Å and K–Mg 3.48 Å.", "Formation energy: −2.203 eV per atom, from bcc K (space group Im-3m), hcp Mg (space group P6_3/mmc), graphite (space group P6_3/mmc) and O₂ molecules.", "Magnetism: no moments survive from a start with parallel spins.", "Band gap (LDA): 4.00 eV, direct, at Γ."]}, "run_times": {"this_calculation": ["LDA single point, 2 runs (11 atoms): 5 s (320 k-points) and 6 s (108 k-points, spin-polarised) on 4 vCPUs (AMD EPYC).", "LDA relaxation (11 atoms, 108 k-points, 7 steps): 7 s on 4 vCPUs (AMD EPYC).", "LDA single point with band energies, 2 runs (11 atoms, 108 k-points): 5 s (bands at 65 k-points) and 5 s (bands at 3 k-points) on 4 vCPUs (AMD EPYC).", "Together these used 1.9 vCPU-minutes."]}}